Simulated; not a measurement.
{"material": "amorphous SiO₂/largely crystalline HfO₂ with an oxide layer of 75% Pa and 25% Eu", "family": "dipole layers between amorphous silica and largely crystalline hafnia", "design": {"dopant": "Pa", "codopant": "Eu", "share": 25}, "added_cations_1e14_per_cm2": {"Eu": 1.81, "Pa": 5.44}, "method": "Learned potentials made this structure. NEP89 quenched the two films, and PET-MAD relaxed them, and then, with every mass set to 25 u, melted the middle of the stack at 5000 K, held it at 3200 K for 4.5 ps, cooled it to 1400 K in 9 ps and then to 100 K, and relaxed it. r²SCAN in VASP at 420 eV (PAW, Γ point, dipole correction) then relaxed it for up to 12 steps, towards 0.12 eV/Å. Atoms tagged 0 stayed where the potentials put them, and those tagged 2 moved as one body. A threshold shift is the vacuum step of a blank, which is the same stack with a layer of HfO₂, less this stack's. The learned potential is poor for open 4f shells, so it melted Y in place of Eu, and only the DFT relaxation tells the two apart. There Eu is trivalent, with its 4f electrons held in the core, so their levels are left out of the gap. Our DFT code has no PAW file of Eu, Gd or Yb with 4f in the core, so VASP calculated these cells. The undoped ones are our DFT code's.", "check_against_measurements": "This method missed its check: for six elements, differences between mean shifts were 0.32 V off, where 0.25 was allowed and predicting no change gives 0.44. That supports a large change's direction, and not its size. The other quantities are unchecked. No measured shift was compared for Eu. No measured shift was compared for Pa.", "limits": "There is no silicon channel, gate metal or fixed charge, and the layer was put at the interface by hand. The potentials have no explicit long-range electrostatics. PET-MAD's energies favour large dipoles more than r²SCAN's do, so it probably exaggerates differences between layers. The slab's free faces can set its gap. The melt's height is fixed by an assumed volume for each oxide, which the added thickness mostly repeats.", "note": "This is one small glass. Its step scatters from glass to glass by 0.6 to 1.2 V, depending on the layer, so only the mean of many is a prediction. A state's shares are of its weight inside VASP's PAW spheres, and another division would give other shares.", "zero_of_the_shifts": "The blank only adds HfO₂ to HfO₂, which should shift nothing, yet its vacuum step lies 0.26 ± 0.05 V from that of the stack with no layer, for an unknown cause. So the zero of these shifts is unsure by about that much, and those from the blank were mostly more negative than the measured ones.", "threshold_shift_of_all_cells_V": {"mean": -0.34, "standard_error": 0.055, "cells": 128, "mean_from_the_stack_with_no_layer": -0.075}, "r2SCAN": {"vacuum_step_hafnia_less_silica_eV": -1.575, "slab_gap_eV": 2.805, "highest_filled_state_shares": {"Si": 0.0, "O": 0.95, "Hf": 0.05, "Pa": 0.0, "Eu": 0.0}, "lowest_empty_state_shares": {"Si": 0.0, "O": 0.03, "Hf": 0.01, "Pa": 0.96, "Eu": 0.0}, "threshold_shift_V": -0.507, "largest_force_left_eV_per_angstrom": 0.205, "dopants": {"Eu": {"effective_coordination_number": 5.31, "oxygen_bond_angstrom": 2.313, "share_of_its_oxygens_on_Si": 0.25, "share_of_its_oxygens_on_Hf": 0.58}, "Pa": {"effective_coordination_number": 5.7, "oxygen_bond_angstrom": 2.213, "share_of_its_oxygens_on_Si": 0.27, "share_of_its_oxygens_on_Hf": 0.6}}, "Si_O_Si_bridges": 42, "oxygens_on_one_Si": 12, "O_O_bonds": 0}, "structure_from_the_learned_potentials": {"cell_angstrom": [10.5, 10.5, 30.0], "elements": "Si Si Si O O Si O Si O O O O O Si O Si O Si O O O Si O O Si O O O O O Si Si Si O Si Si O Si O O O O Si O Si O O O O O Si Si O O O Si Si O O O Si O O Si O O O O O O O O Hf O O O Hf O O O O O O O O O O O Hf Hf O O O O Hf O Hf Hf Hf Hf Hf O O O O Hf O Hf O Hf Hf O O O O Hf O O Hf O Hf Hf Hf O O Hf Hf O Hf Hf O O O O Hf O O O O O O O O O O O O O O O O O Pa O O O Pa O Pa O O Pa O O Eu Pa Pa O O Eu", "tags": "10000010011110101010001000001111110011000001101000111111111011110110100012221221221222211111122111212121121212221121112221122111221221211122122111111111111111111111111111", "positions_angstrom": [[3.838, 5.694, 12.221], [4.351, 6.326, 9.038], [2.448, 8.462, 8.189], [2.838, 4.144, 6.349], [7.627, 9.33, 5.491], [5.653, 1.527, 7.938], [5.136, 0.761, 9.247], [7.677, 0.293, 6.186], [6.146, 0.677, 6.619], [10.498, 3.752, 12.676], [8.902, 7.239, 12.53], [3.931, 6.196, 10.643], [4.871, 9.089, 10.772], [7.079, 5.138, 6.291], [5.83, 9.268, 13.318], [1.261, 4.443, 6.599], [1.516, 3.718, 10.506], [0.442, 7.311, 6.54], [7.397, 9.579, 11.125], [1.574, 8.473, 6.806], [0.241, 3.421, 5.798], [9.214, 2.897, 6.114], [7.918, 4.866, 12.134], [8.537, 1.519, 5.455], [8.112, 7.9, 6.121], [5.745, 7.101, 8.88], [7.882, 7.853, 7.742], [10.353, 6.924, 7.99], [9.467, 3.805, 10.298], [9.725, 10.326, 12.126], [0.087, 7.518, 9.504], [8.955, 9.994, 10.774], [7.8, 6.426, 11.682], [0.266, 6.078, 10.27], [7.291, 6.694, 8.731], [4.309, 4.074, 7.027], [3.823, 6.744, 13.462], [8.807, 7.348, 14.151], [3.362, 9.729, 8.537], [4.557, 2.524, 7.34], [8.149, 4.062, 5.73], [8.451, 0.153, 7.603], [8.473, 1.536, 8.472], [9.574, 8.673, 10.009], [4.109, 10.228, 9.905], [7.405, 5.312, 7.883], [1.496, 8.315, 9.487], [3.285, 7.091, 8.103], [7.002, 2.208, 8.542], [9.685, 7.836, 5.687], [6.125, 8.817, 11.772], [9.031, 3.657, 11.901], [8.084, 6.482, 10.089], [2.387, 4.99, 12.561], [1.546, 2.033, 15.354], [3.0, 1.356, 15.09], [3.388, 1.182, 12.384], [8.963, 0.892, 9.889], [3.105, 0.367, 13.782], [4.376, 4.826, 8.462], [1.543, 3.708, 12.114], [4.99, 4.542, 12.496], [3.131, 0.328, 16.405], [0.364, 4.525, 9.722], [0.984, 4.418, 8.218], [3.114, 0.427, 10.979], [4.935, 1.702, 12.434], [9.368, 2.627, 7.712], [5.111, 5.054, 15.168], [7.318, 6.586, 5.557], [1.026, 5.926, 5.961], [5.529, 4.662, 6.102], [0.841, 10.097, 20.264], [3.839, 6.485, 22.723], [6.326, 1.238, 24.482], [3.839, 9.984, 22.724], [6.449, 3.056, 20.321], [6.368, 6.485, 22.525], [1.121, 6.481, 22.546], [5.242, 4.885, 20.906], [6.325, 4.736, 24.479], [3.527, 1.231, 24.542], [5.175, 1.301, 20.901], [8.766, 8.232, 24.545], [1.081, 4.731, 24.502], [6.326, 8.241, 24.475], [9.096, 2.978, 22.73], [2.164, 9.531, 18.625], [8.562, 8.629, 18.279], [3.432, 6.223, 15.381], [5.338, 8.234, 20.93], [10.399, 4.707, 20.87], [7.11, 3.535, 15.513], [6.368, 9.992, 22.521], [2.378, 6.482, 24.125], [8.414, 6.646, 19.074], [1.25, 6.347, 20.423], [9.204, 4.774, 19.049], [10.213, 1.229, 23.025], [0.683, 3.215, 16.746], [7.619, 9.983, 24.11], [4.859, 3.199, 19.025], [1.123, 9.983, 22.544], [6.382, 7.194, 11.859], [7.437, 3.877, 18.175], [2.378, 2.98, 24.125], [0.473, 5.992, 18.64], [10.21, 4.729, 23.028], [7.28, 1.385, 19.468], [7.619, 6.482, 24.112], [2.378, 9.982, 24.126], [9.095, 9.98, 22.728], [10.08, 10.105, 18.686], [2.395, 4.453, 20.32], [6.37, 2.981, 22.522], [1.121, 2.861, 20.347], [2.182, 7.644, 16.424], [7.549, 10.057, 17.194], [7.618, 2.979, 24.111], [3.526, 8.232, 24.542], [4.957, 4.734, 23.006], [4.02, 5.068, 19.27], [6.802, 6.634, 20.438], [1.123, 2.976, 22.543], [3.841, 2.983, 22.726], [0.41, 6.331, 16.538], [6.188, 10.044, 20.407], [3.936, 5.695, 17.348], [4.956, 8.236, 23.004], [4.958, 1.234, 23.005], [2.321, 1.166, 20.152], [1.082, 8.233, 24.502], [8.765, 4.729, 24.543], [0.314, 8.191, 20.807], [10.212, 8.232, 23.027], [7.736, 4.659, 20.554], [1.741, 4.941, 15.886], [5.526, 1.478, 17.117], [1.082, 1.234, 24.502], [8.768, 1.228, 24.544], [9.664, 4.742, 16.857], [9.096, 6.481, 22.733], [3.525, 4.733, 24.54], [5.656, 6.458, 18.852], [10.175, 6.859, 14.786], [7.701, 8.763, 20.1], [3.014, 6.879, 19.724], [8.36, 8.897, 14.517], [4.946, 9.902, 18.794], [0.287, 10.031, 15.07], [9.551, 1.895, 16.385], [7.127, 0.847, 14.864], [5.9, 3.087, 13.751], [10.404, 3.081, 18.753], [7.338, 7.582, 16.915], [4.896, 7.806, 15.977], [7.553, 1.856, 17.133], [8.236, 2.457, 12.664], [3.837, 1.284, 18.489], [10.384, 1.253, 20.943], [10.133, 8.118, 17.149], [6.628, 5.64, 16.44], [4.219, 2.423, 14.954], [2.295, 2.663, 17.94], [3.937, 7.989, 18.108], [6.405, 9.342, 15.352], [1.054, 9.736, 16.781], [7.557, 6.39, 14.649], [2.304, 2.372, 12.549], [9.227, 0.699, 13.922]]}, "structure_after_r2SCAN": {"cell_angstrom": [10.5, 10.5, 30.0], "elements": "Si Si Si O O Si O Si O O O O O Si O Si O Si O O O Si O O Si O O O O O Si Si Si O Si Si O Si O O O O Si O Si O O O O O Si Si O O O Si Si O O O Si O O Si O O O O O O O O Hf O O O Hf O O O O O O O O O O O Hf Hf O O O O Hf O Hf Hf Hf Hf Hf O O O O Hf O Hf O Hf Hf O O O O Hf O O Hf O Hf Hf Hf O O Hf Hf O Hf Hf O O O O Hf O O O O O O O O O O O O O O O O O Pa O O O Pa O Pa O O Pa O O Eu Pa Pa O O Eu", "tags": "10000010011110101010001000001111110011000001101000111111111011110110100012221221221222211111122111212121121212221121112221122111221221211122122111111111111111111111111111", "positions_angstrom": [[3.898, 5.82, 12.143], [4.351, 6.326, 9.038], [2.448, 8.462, 8.189], [2.838, 4.144, 6.349], [7.627, 9.33, 5.491], [5.653, 1.527, 7.938], [5.191, 0.716, 9.222], [7.677, 0.293, 6.186], [6.146, 0.677, 6.619], [10.617, 3.763, 12.679], [9.105, 7.445, 12.387], [3.871, 6.296, 10.592], [4.948, 9.125, 10.804], [7.079, 5.138, 6.291], [6.116, 9.532, 13.29], [1.261, 4.443, 6.599], [1.598, 3.796, 10.5], [0.442, 7.311, 6.54], [7.492, 9.674, 11.037], [1.574, 8.473, 6.806], [0.241, 3.421, 5.798], [9.214, 2.897, 6.114], [8.098, 5.049, 12.245], [8.537, 1.519, 5.455], [8.112, 7.9, 6.121], [5.745, 7.101, 8.88], [7.882, 7.853, 7.742], [10.353, 6.924, 7.99], [9.534, 3.905, 10.288], [9.917, 10.394, 11.995], [0.106, 7.549, 9.488], [9.054, 10.051, 10.706], [7.932, 6.592, 11.69], [0.318, 6.131, 10.285], [7.291, 6.694, 8.731], [4.309, 4.074, 7.027], [3.903, 6.958, 13.288], [9.288, 7.701, 13.986], [3.362, 9.729, 8.537], [4.557, 2.524, 7.34], [8.149, 4.062, 5.73], [8.451, 0.153, 7.603], [8.473, 1.536, 8.472], [9.585, 8.716, 9.919], [4.155, 10.219, 9.896], [7.405, 5.312, 7.883], [1.513, 8.336, 9.495], [3.285, 7.091, 8.103], [7.002, 2.208, 8.542], [9.685, 7.836, 5.687], [6.248, 8.958, 11.77], [9.158, 3.809, 11.874], [8.095, 6.499, 10.091], [2.524, 5.028, 12.572], [2.17, 2.18, 15.464], [3.622, 1.589, 15.046], [3.654, 1.395, 12.305], [9.047, 0.964, 9.864], [3.602, 0.603, 13.744], [4.376, 4.826, 8.462], [1.674, 3.765, 12.098], [5.152, 4.776, 12.311], [3.93, 0.566, 16.306], [0.436, 4.594, 9.715], [0.984, 4.418, 8.218], [3.278, 0.534, 10.99], [5.132, 2.083, 12.269], [9.368, 2.627, 7.712], [5.67, 5.493, 14.777], [7.318, 6.586, 5.557], [1.026, 5.926, 5.961], [5.529, 4.662, 6.102], [1.503, 10.536, 19.98], [4.517, 6.961, 22.364], [7.005, 1.715, 24.123], [4.518, 10.461, 22.366], [7.1, 3.572, 20.006], [7.047, 6.962, 22.166], [1.8, 6.957, 22.187], [5.887, 5.357, 20.579], [7.004, 5.212, 24.12], [4.205, 1.707, 24.184], [5.79, 1.735, 20.544], [9.444, 8.709, 24.186], [1.759, 5.208, 24.143], [7.004, 8.718, 24.116], [9.774, 3.454, 22.372], [2.842, 10.033, 18.439], [9.129, 9.047, 17.919], [3.944, 6.59, 15.221], [6.011, 8.704, 20.564], [11.018, 5.165, 20.523], [7.486, 3.924, 15.367], [7.046, 10.468, 22.162], [3.056, 6.958, 23.767], [8.87, 7.044, 18.562], [1.842, 6.787, 20.093], [9.781, 5.246, 18.772], [10.892, 1.706, 22.667], [1.215, 3.579, 16.571], [8.297, 10.459, 23.751], [5.41, 3.628, 18.825], [1.801, 10.459, 22.186], [6.526, 7.34, 11.951], [7.925, 4.326, 17.98], [3.056, 3.457, 23.766], [0.984, 6.474, 18.341], [10.889, 5.206, 22.669], [7.967, 1.858, 19.281], [8.297, 6.959, 23.754], [3.056, 10.458, 23.767], [9.774, 10.457, 22.37], [10.788, 10.483, 18.332], [2.974, 4.93, 20.04], [7.049, 3.457, 22.164], [1.741, 3.297, 19.951], [2.694, 7.988, 16.251], [8.264, 10.613, 16.987], [8.297, 3.455, 23.753], [4.204, 8.708, 24.183], [5.636, 5.211, 22.647], [4.603, 5.488, 19.025], [7.409, 7.131, 20.097], [1.801, 3.452, 22.184], [4.52, 3.46, 22.368], [0.911, 6.702, 16.225], [6.965, 10.567, 20.09], [4.681, 5.845, 17.033], [5.634, 8.712, 22.645], [5.637, 1.711, 22.647], [2.988, 1.602, 20.01], [1.76, 8.71, 24.144], [9.443, 5.205, 24.184], [0.939, 8.642, 20.488], [10.89, 8.709, 22.669], [8.374, 5.181, 20.288], [2.274, 5.269, 15.74], [6.146, 1.956, 17.032], [1.761, 1.71, 24.144], [9.447, 1.705, 24.185], [10.206, 5.133, 16.602], [9.774, 6.958, 22.374], [4.203, 5.21, 24.182], [6.22, 6.859, 18.544], [10.744, 7.247, 14.438], [8.384, 9.163, 19.787], [3.593, 7.286, 19.362], [8.778, 9.232, 14.342], [5.676, 10.395, 18.557], [0.846, 10.355, 14.836], [10.091, 2.365, 15.99], [7.537, 1.204, 14.749], [6.249, 3.461, 13.529], [10.831, 3.483, 18.47], [7.608, 8.272, 16.718], [5.334, 8.097, 15.71], [8.154, 2.318, 16.876], [8.298, 2.617, 12.53], [4.464, 1.717, 18.401], [11.035, 1.706, 20.584], [10.631, 8.506, 16.762], [7.026, 5.961, 16.308], [4.722, 2.755, 14.834], [2.743, 3.098, 17.953], [4.642, 8.519, 17.922], [6.85, 9.734, 15.268], [1.648, 10.09, 16.552], [8.185, 6.729, 14.741], [2.398, 2.411, 12.54], [9.674, 0.974, 13.778]]}, "run_times": ["melt and quench of 2 cells with the learned potential PET-MAD, 64 runs (170 atoms): 2,748 to 5,863 s each on 4 vCPUs (AMD EPYC, Intel Xeon).", "r²SCAN relaxation in VASP, 128 runs (170 atoms): 1,240 to 6,112 s each on 16 vCPUs (AMD EPYC, Intel Xeon).", "HSE06 single point in VASP, 4 runs (170 atoms): 1,778 to 3,280 s each on 16 vCPUs (AMD EPYC)."]}